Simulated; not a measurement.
{"formula": "MgCN2", "space_group": "P6_3/mmc", "property": "Seebeck coefficient against doping and temperature", "of": {"carriers": "holes"}, "method": {"name": "Boltzmann equation at a constant relaxation time, on HSE06's bands with spin–orbit coupling, as our own script fitted them to its levels and r²SCAN's", "program": "The DFT code and BoltzTraP2 26.3.1", "known_error": "In our only tests with gaps over 1 eV in r²SCAN, on three oxides and TiCoSb, whose gaps reach 2.2 eV, it fell short of all 14 measured coefficients, typically by a third. Our checks add no k-points between the lines that a note describes, so a value can occasionally be off by several times what they show, above all where many bands cross near an edge, as in a supercell."}, "notes": ["Each mass is that of one parabolic band with as many holes and the same conductivity or Seebeck coefficient.", "The values without an axis are for grains of all orientations side by side.", "While one sign of carrier conducts, the coefficient depends on how the relaxation time changes with energy, and not on its length. The second set of values has scattering in proportion to the density of states, which in doped crystals missed measurements by more, nearly always falling short, and sometimes had the wrong sign.", "Doping only moves the Fermi level in the static crystal's bands, which is crude at 10²¹ per cm³. Phonon drag and polarons are left out, and whether the crystal can be so doped or so heated isn't calculated.", "The remaining notes are on the crystal's structure and ground state.", "The gap in r²SCAN is typically 20 to 30% too narrow, by our tests."], "caution": "Some of these results are doubtful; see the notes after them.", "values": {"net_doping_per_cm3": [1e+18, 1e+19, 1e+20, 1e+21], "seebeck_coefficient_microvolt_per_K": {"300 K": [645, 447, 253, 90], "600 K": [734, 536, 339, 155], "900 K": [787, 589, 392, 202]}, "seebeck_coefficient_with_scattering_by_density_of_states_microvolt_per_K": {"300 K": [591, 394, 208, 63], "600 K": [685, 487, 292, 114], "900 K": [735, 536, 339, 152]}, "seebeck_coefficient_by_axis_microvolt_per_K": {"a": {"300 K": [652, 454, 260, 93], "600 K": [740, 542, 344, 160], "900 K": [794, 596, 398, 209]}, "c": {"300 K": [639, 441, 248, 87], "600 K": [728, 530, 333, 150], "900 K": [780, 582, 384, 195]}}, "conductivity_over_relaxation_time_1e18_per_ohm_m_s": {"300 K": [0.015, 0.15, 1.5, 15], "600 K": [0.015, 0.15, 1.5, 15], "900 K": [0.015, 0.15, 1.5, 15]}, "conductivity_over_relaxation_time_by_axis_1e18_per_ohm_m_s": {"a": {"300 K": [0.01, 0.1, 1.1, 12], "600 K": [0.011, 0.11, 1.1, 12], "900 K": [0.011, 0.11, 1.1, 12]}, "c": {"300 K": [0.023, 0.23, 2.3, 23], "600 K": [0.023, 0.23, 2.3, 22], "900 K": [0.022, 0.22, 2.2, 21]}}, "fermi_level_below_the_valence_band_top_eV": {"300 K": [-0.12, -0.06, 0.0, 0.12], "600 K": [-0.3, -0.18, -0.06, 0.1], "900 K": [-0.51, -0.33, -0.15, 0.06]}, "conductivity_mass_in_electron_masses": {"300 K": [1.9, 1.9, 1.9, 1.8], "600 K": [1.9, 1.9, 1.9, 1.9], "900 K": [1.9, 1.9, 1.9, 1.9]}, "seebeck_mass_in_electron_masses": {"300 K": [3.2, 3.2, 3.2, 3.2], "600 K": [3.2, 3.2, 3.2, 3.2], "900 K": [3.2, 3.2, 3.2, 3.3]}, "highest_power_factor_over_relaxation_time_1e10_W_per_m_K2_s": {"300 K": 13, "600 K": 36, "900 K": 61}, "doping_at_that_power_factor_per_cm3": {"300 K": 5e+20, "600 K": 1e+21, "900 K": 1e+21}, "seebeck_coefficient_at_that_power_factor_microvolt_per_K": {"300 K": 127, "600 K": 155, "900 K": 202}, "gap_of_these_bands_eV": 4.96}, "structure": {"cell": {"a": 3.263, "c": 9.421}, "sites": [["Mg", "2a", 0, 0, 0], ["C", "2c", "1/3", "2/3", 0.25], ["N", "4f", "1/3", "2/3", 0.1202]], "relaxed_in": "r²SCAN", "starting_structure": "a calculated one from the Alexandria database"}, "ground_state": {"method": "r²SCAN", "program": "dft", "energy_above_hull_meV_per_atom": 0, "magnetic_order": "none"}, "notes_on_the_results": {"notes": ["The bands are r²SCAN's, corrected by a fit to HSE06's own levels at 62 k-points. Near the edges the fit misses a point that is left out of it by about 1 meV, on average.", "The bands have a gap of 4.96 eV, against a gap of 4.17 eV in r²SCAN with spin–orbit coupling.", "Within 0.3 eV of their top, the valence bands have maxima at Γ (one valley, shared by 2 bands) and at A (one valley, 0.30 eV lower). Valleys with a barrier of under 15 meV between them count as one. Where two bands cross, the interpolation can make the crossing look like a valley.", "The sums count the calculated bands' states within 1.2 eV of the band edges, with BoltzTraP2's limit on the Fermi function's argument (fd._FD_XMAX) set to 60. For the second set, our script finds the mean squared velocity at each energy in bins of 0.005 meV, on up to eight randomly shifted k-meshes.", "BoltzTraP2 interpolated the bands from 576 k-points that symmetry leaves distinct, and misses further points near the edges by about 1 meV. The crystal's lattice planes lie up to 9.4 Å apart, so each k-point near a band edge was put on a line of 16 across the zone, at right angles to those planes. As a check, the sums were repeated with lines of half as many, and with a Fourier series that is smoother from one line to the next, each time with other random shifts. That changes the given tables of Seebeck coefficients and conductivities by 2% or less, with a coefficient's size taken as at least 86 μV/K and at most 500.", "The highest power factor is sought among the dopings of 10¹⁷ to 10²¹ per cm³ that give the coefficient the carriers' own sign, and leave the Fermi level within 0.5 eV of the gap. At 600 and 900 K it is still rising at one of those limits."]}, "run_times": {"this_property": ["r²SCAN+SOC single point with band energies, 2 runs (8 atoms, 147 k-points): 5 s (bands at 57 k-points) and 9 s (bands at 128 k-points) on 16 vCPUs (AMD EPYC).", "r²SCAN+SOC single point with band energies, 3 runs (8 atoms, 147 k-points): from 6 s (bands at 9 k-points) to 8 s (bands at 14 k-points) on 4 vCPUs (AMD EPYC), summing to 21 s.", "Gaussian-process model of a hybrid's correction to the bands, 3 runs: 1 s each on 4 vCPUs (AMD EPYC), summing to 3 s.", "HSE06+SOC single point with band energies, 2 runs (8 atoms, 72 k-points, light settings): 37 s (bands at 28 k-points) and 37 s (bands at 20 k-points) on 16 vCPUs (AMD EPYC).", "r²SCAN+SOC single point with band energies, 2 runs (8 atoms, 147 k-points, bands at 201 k-points): 56 to 60 s each on 16 vCPUs (Intel Xeon).", "BoltzTraP2, band interpolation and Boltzmann transport, 3 runs (8 atoms, 6 bands): from 23 s (576 irreducible k-points) to 26 s (400 irreducible k-points) on 4 vCPUs (Intel Xeon), summing to 74 s.", "BoltzTraP2, band interpolation and search for valleys (8 atoms, 6 bands, 180 irreducible k-points): 5 s on 4 vCPUs (Intel Xeon).", "Together these used 61 vCPU-minutes."]}}